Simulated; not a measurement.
{"formula": "Bi2MnSe4", "space_group": "C2/m", "property": "surface energy and band edges", "of": {"face": "(1 0 1)", "termination": "Se, with Se at 0.09 Å and Se at 0.36 Å beneath it as cut"}, "method": {"name": "r²SCAN+rVV10 on a slab", "program": "dft", "known_error": "Magnets with a gap are untested, and on ten faces of other crystals ionisation energies were on average 0.8 eV too low in r²SCAN and 0.4 eV off in HSE06, and up to 1.7 and 1.1 too low."}, "notes": ["The slab was started in the crystal's magnetic order, and no other was tried at the face.", "The band edges are the crystal's own, and leave out the face's states in the gap.", "The moments are sizes, for each element's outermost atoms, however deep those lie. Each is within a sphere whose radius is about 0.4 of its atom's shortest bond, so a change in that bond at the face changes the value by that alone.", "The cut breaks 8.2 Bi–Se (2.82 to 3.10 Å) and 2.0 Mn–Se (2.68 Å) bonds per nm², for the two new faces together.", "The slab's atoms weren't shaken in DFT, so any distortion that orders the orbitals at the face may have been missed. In our tests with a U on six faces whose ions have a choice of orbitals, shaking lowered two surface energies, by 12 and 23%.", "The slab is bare and stoichiometric. A learned potential (PET-OMat) chose its cut and starting positions, from which r²SCAN+rVV10 relaxed it, with its middle held. A reconstruction may have been missed.", "The remaining notes are on the crystal's structure and ground state.", "Without spin–orbit coupling, the gap in r²SCAN+rVV10 of a compound of Pb, Bi or Po can be far wider than the real one, as it is in PbTe and Bi₂Te₃.", "With spin–orbit coupling a gap in r²SCAN+rVV10 is usually too narrow, so it needn't be nearer the real one than the gap without.", "r²SCAN+rVV10 can choose the wrong magnetic order, or give one to a crystal that really has none."], "caution": "The crystal's structure or ground state is in some doubt; see the notes after the results.", "structure": {"cell": {"a": 13.221, "b": 4.057, "c": 15.274, "beta": 115.54}, "sites": [["Bi", "4i", 0.2201, 0, 0.3714], ["Bi", "4i", 0.3518, 0, 0.1398], ["Mn", "2a", 0, 0, 0], ["Mn", "2c", 0, 0, 0.5], ["Se", "4i", 0.0144, 0, 0.1747], ["Se", "4i", 0.1663, 0, 0.6797], ["Se", "4i", 0.3425, 0, 0.9561], ["Se", "4i", 0.4015, 0, 0.557]], "relaxed_in": "r²SCAN+rVV10", "starting_structure": "a calculated one from the Materials Project", "slab": {"atoms": 140, "thickness_A": 18.9, "surface_cell": {"a": 8.11, "b": 24.47, "gamma": 80.5}}}, "values": {"surface_energy_J_per_m2": 0.5, "ionisation_energy_eV": 5.26, "electron_affinity_eV": 4.26, "gap_at_face_eV": 0.62, "empty_surface_states_below_conduction_bottom_eV": 0.38, "tensile_surface_stress_averaged_over_directions_N_per_m": 0.3, "outer_atoms_move_out_from_slab_middle_A": {"Se": 0.02}, "moment_within_spheres_of_topmost_atoms_μB": {"Mn": 4.3}, "their_moment_within_spheres_in_the_crystal_μB": {"Mn": 4.36}}, "ground_state": {"method": "r²SCAN+rVV10", "program": "dft", "energy_above_hull_meV_per_atom": 1, "magnetic_order": "antiferromagnetic"}, "notes_on_the_results": {"notes": ["HSE06 wasn't run on this slab, and so gives no band edges, but it gives the crystal a gap of 1.46 eV.", "The values leave out spin–orbit coupling, which takes the crystal's gap from 1.00 to 0.55 eV, and can move both band edges.", "The remaining notes are on the crystal's structure and ground state.", "The ground state's band edges weren't searched for again with spin–orbit coupling, so its gap with that may be too wide."]}, "run_times": {"this_property": ["The learned potential PET-OMat, first guess at the structure, which DFT may not use (28 atoms): 11 s on 4 vCPUs (AMD EPYC).", "The learned potential PET-OMat, screening and relaxations of candidate slabs, 3 runs (at most 96 atoms): from 64 s (1 face) to 7.7 min (14 faces) on 16 vCPUs (AMD EPYC), summing to 11 min.", "r²SCAN+rVV10 single point, 12 runs (spin-polarised): from 16 s (28 atoms, 18 k-points) to 8.8 min (140 atoms, 8 k-points, cell with vacuum) on 16 vCPUs (AMD EPYC), summing to 25 min.", "r²SCAN+rVV10 relaxation in a fixed cell, 6 runs (spin-polarised, cell with vacuum): from 36 s (28 atoms, 6 k-points, 7 steps) to 8.2 min (140 atoms, 3 k-points, 9 steps) on 16 vCPUs (AMD EPYC), summing to 25 min.", "r²SCAN+rVV10 single point with band energies, 4 runs (spin-polarised): from 17 s (28 atoms, 12 k-points, bands at 1 k-point) to 21 min (140 atoms, 8 k-points, bands at 11 k-points, cell with vacuum) on 16 vCPUs (AMD EPYC), summing to 41 min.", "HSE06 single point with band energies (28 atoms, 12 k-points, bands at 5 k-points, spin-polarised): 96 s on 32 vCPUs (AMD EPYC).", "PBEsol+U single point (28 atoms, 6 k-points, spin-polarised): 16 s on 4 vCPUs (AMD EPYC).", "HSE06 single point, 2 runs (spin-polarised): 8.2 min (28 atoms, 12 k-points) and 1.9 h (56 atoms, 4 k-points, cell with vacuum) on 32 vCPUs (AMD EPYC).", "HSE06 single point (28 atoms, 4 k-points, spin-polarised, cell with vacuum): 38 min on 16 vCPUs (AMD EPYC).", "Together these used 103 vCPU-hours.", "These runs were for 3 cuts of its faces together."]}}